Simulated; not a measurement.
{"formula": "Fr2KI3", "space_group": "P-3m1", "property": "barrier to an ion's migration", "of": {"ion": "K", "charge": 1, "mechanism": "interstitial", "path": "the easiest"}, "method": {"name": "r²SCAN+rVV10 in a supercell, on paths from nudged elastic bands in the learned potential PET-MAD", "program": "The DFT code, with UPET 0.3.1 and ASE 3.30 for the paths", "known_error": "For insulators' own interstitials we have compared only four barriers with measurements, and plain r²SCAN was 0.2 to 0.4 eV too low for F in three fluorites, and 0.06 for Ag in AgBr."}, "notes": ["The barrier is the least energy, above the lowest form of one isolated interstitial, at which the hops that were found join into an endless path. The energy to make the interstitial, its binding to other defects, and zero-point motion are left out.", "The supercell has 54 atoms and repeats every 15.8 Å, with the crystal's lattice held. The interstitial is made by adding K⁺, against a uniform background charge, so no polaron goes with it.", "The potential's own figures and the hops' lengths come from structures that the learned potential PET-MAD relaxed and DFT didn't. The potential was trained on r²SCAN, and has no notion of charge.", "The search follows a limited number of forms and hops, and can miss a lower path.", "Fixed settings of the search for hops, unless a run says otherwise: BFGS relaxes the defect's forms to 0.015 eV/Å or for 150 steps, whichever comes first. Each hop is first relaxed halfway along, in up to 5 of the roomiest ways past the atoms in between. Only hops that may bear on a barrier, and a few more, get a band, by one of those ways. Another way gets one only if its middle lies below that band's top, so a lower way can be missed. A band starts with 5 to 9 images between its ends, and has springs of 1 eV/Å² and the improved tangent. FIRE moves it to 0.3 eV/Å or for 25 steps, and then, with its top image climbing and looser limits for the others, to 0.04 eV/Å or for 80 steps. A band that passes a resting place is split there. A top image that hasn't settled is then moved on its own, by BFGS. A hop is given up if its ends relax to other places, if over 0.12 eV/Å is left on its top image, or if an atom jumps over 2.2 Å between images. In a larger cell BFGS relaxes each form and saddle to 0.01 eV/Å or for 110 steps, with a saddle kept from moving along its unstable mode, or along its band if none is found. It counts as lost there if its fastest atom's distance to one of its 4 nearest neighbours changes by over 0.3 Å. Any band still running 120 minutes into the search is stopped, and so is any relaxation at 180 minutes.", "Fixed settings of the denser bands in PET-MAD: up to 12 hops that still have no saddle, and may decide the easiest path or the barrier that was asked for, get such bands from two starts, and keep the lower. Those have 7 to 35 images between their ends, whatever number the run has set, and springs of 5 eV/Å². FIRE moves them whole for up to 250 steps, and only then do their top images climb, by BFGS. They are given up 220 minutes into the search, and in this potential the search's other two limits on time are 180 minutes longer than usual.", "Fixed settings of DFT's correction of a hop: it takes up to 10 quasi-Newton steps, which start from the potential's force constants and move no atom over 0.2 Å. They end once the next is predicted to change the energy by under 0.02 eV, or 0.06 after the last that is allowed, and that change is added. A saddle whose first forces reach 0.15 eV/Å (rms) is also tested by a step off it, if any step is left.", "The values leave out spin–orbit coupling.", "The remaining notes are on the crystal's structure and ground state.", "Nearly all the compounds of Fr from which the hull is built are copies of like elements' compounds, so a missing competing phase is likelier than usual.", "The gap of a halide in r²SCAN+rVV10 is typically 25 to 35% too narrow, by our tests.", "With spin–orbit coupling a gap in r²SCAN+rVV10 is usually too narrow, so it needn't be nearer the real one than the gap without."], "caution": "Some of these results are doubtful; see the notes after them.", "structure": {"cell": {"a": 5.276, "c": 13.342}, "sites": [["Fr", "2d", "1/3", "2/3", 0.3196], ["K", "1a", 0, 0, 0], ["I", "1b", 0, 0, 0.5], ["I", "2d", "1/3", "2/3", 0.8612]], "relaxed_in": "r²SCAN+rVV10", "starting_structure": "a guess, made by putting other elements into another crystal's structure, with its cell estimated from like compounds, by learned potentials and a fit to DFT's volumes"}, "values": {"barrier_eV": 0.23, "path_crosses_the_crystal": "in the ab plane", "hops_calculated_in_DFT": [{"between": "form C and form C", "atoms_move_by_Å": [3.44, 3.44], "saddle_above_the_lowest_form_eV": 0.23}, {"between": "form B and form C", "atoms_move_by_Å": [3.47, 3.34], "saddle_above_the_lowest_form_eV": 0.59}], "energy_above_the_lowest_form_eV": {"form A": 0.0, "form B": 0.1, "form C": 0.19}, "neighbours_of_the_ion_that_moves_farthest": {"at_the_limiting_saddle": "4 I at 3.22 Å and 1 Fr at 3.63 Å", "nearest_other_atom_there": "K at 3.51 Å", "nearest_I_there_had_they_not_moved": "2.92 to 3.43 Å"}, "by_the_learned_potential_alone": {"barrier_without_size_correction_eV": 0.42, "energies_along_the_limiting_hop_without_size_correction_eV": [0.29, 0.41, 0.42, 0.4, 0.4, 0.41, 0.41, 0.36, 0.29], "limiting_hop_bows_by_Å": 0.5}}, "ground_state": {"method": "r²SCAN+rVV10", "program": "dft", "energy_above_hull_meV_per_atom": 47, "magnetic_order": "none"}, "notes_on_the_results": {"notes": ["In PET-MAD the perfect supercell is slightly unstable: relaxed from small random shifts, its atoms end up to 0.32 Å from their sites, and its energy falls by 0.9 meV per atom, or 0.05 eV in all. The hops are those of the distorted supercell, with one of each kind standing for the rest.", "As the potential relaxes it in this supercell, without DFT, the interstitial can rest in several forms. Form A is at (0.67, 0.33, 0.41), with 4 I at 3.28 to 3.31 Å and 4 Fr at 3.79 Å. Form B, which is 0.20 eV higher, is at (0.00, 0.00, 0.25), with 4 I at 3.27 to 3.31 Å, 3 Fr at 3.71 to 3.77 Å and 1 K at 3.68 Å. Form C, which is 0.29 eV higher, is at (0.33, 0.67, 0.13), with 4 I at 3.21 to 3.31 Å, 1 Fr at 3.63 Å and 3 K at 3.70 to 3.73 Å (1 atom of Fr has moved 1.1 Å).", "The search found no way from form A onto the endless path that is as low as the path itself, whose forms lie about 0.2 eV or more above that one. That difference is part of the barrier, which therefore suits interstitials that have had time to settle among their forms. One that is already on the path moves more easily.", "The barrier isn't corrected for the strain between the defect and its periodic copies, which is often worth 0.1 eV. The potential's correction, from a cell of 324 atoms (27.6 Å), wasn't applied, since its energies shift there against each other by up to 0.19 eV, which is more than strain would explain, so the cell's size may matter more than usual. The potential's own barrier is about the same in both cells, at 0.42 and 0.38 eV.", "On the potential's interstitial and saddle, r²SCAN+rVV10 found forces of 0.08 eV/Å (rms). Relaxing them in r²SCAN+rVV10 moved atoms by up to 0.73 Å. That took 2 steps for the interstitial and 10 steps for the saddle.", "Of 17 candidate hops, the potential has a finished band for 9. The search dropped 7 of the 17 beforehand, for lying over about 5 eV halfway or for sliding to another resting place. With no correction for the cell's size, it has the limiting hop's top at 0.42 eV. The lowest hops that this calculation left to the potential are one from form B to form C, of 3.36 Å, with its top at 0.48 eV; one from form A to form A, of 3.88 Å along ⟨−2 2 1⟩, at 0.52 eV; one from form B to form B, in which 2 atoms move together, by 3.34 and 3.34 Å, at 0.53 eV. Those with no finished band include one from form C to form C, in which 2 atoms move, by 3.47 and 3.44 Å, whose roughly relaxed middle lies at 0.78 eV.", "Joining hops into one network in all three directions takes 0.70 eV, by a calculation that rests partly on structures which only the potential relaxed.", "To the potential this lattice is squeezed, with a mean pressure of 0.5 GPa, which can shift its own values.", "No second potential knows these elements, so none checks it."]}, "run_times": {"this_property": ["The learned potential PET-MAD, relaxations and nudged elastic bands for an interstitial's hops (55 atoms, at least 9 paths, minima and saddles relaxed again with 325 atoms): 11 min on 16 vCPUs (Intel Xeon).", "The learned potential PET-MAD, finite-difference Hessian to precondition DFT's steps, 5 runs (55 atoms): 32 to 41 s each on 4 vCPUs (AMD EPYC), summing to 3.1 min.", "r²SCAN+rVV10 single point, 26 runs (55 atoms, 1 k-point, charged cell): 76 s to 4.5 min each on 16 vCPUs, summing to 64 min.", "Together these used 20 vCPU-hours."]}}